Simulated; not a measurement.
{"formula": "Ti4Mo2Ga3C3", "space_group": "C2/c", "property": "relaxed structure and formation energy", "method": {"name": "r²SCAN", "program": "dft", "known_error": "On alloys and other crystals with few anions or none in our tests, it missed measured formation enthalpies by 0.05 eV per atom and volumes by 1.5% on average. Its competing phases and elements may have used any of our builds. Put on one zero, their energies agreed within 0.13 meV per atom in nine of ten, but about one magnetic run in fifty ended in another state."}, "notes": ["A learned potential took the relaxation's first steps, and DFT finished it. No distortion of lower symmetry was looked for, except any that an order of spins or orbitals brings, so the crystal may be unstable against one.", "The hull is built from a list of measured and predicted phases of these elements, in the same method. Most of those were relaxed by a learned potential and then loosely by DFT, which in a few left the potential's cell as it was.", "In our tests the cohesive energies of 22 transition metals missed by 0.4 eV per atom on average, and a compound carries its elements' errors in proportion.", "The states at the Fermi level are averaged over about 0.1 eV.", "A label such as Ti1 counts that element's sites, in the structure's order.", "The formation energy is relative to ω-Ti (lower in r²SCAN than its usual form), bcc Mo, α-Ga and graphite.", "Our list of phases has no other structure of this formula, so none was compared."], "values": {"formation_energy_eV_per_atom": -0.684, "energy_above_hull_meV_per_atom": 5, "cohesive_energy_eV_per_atom": 5.8, "band_gap_eV": 0.0, "states_at_fermi_level_per_eV_per_atom": 0.33, "unenhanced_sommerfeld_coefficient_mJ_per_K2_per_mol_of_atoms": 0.77, "density_g_per_cm3": 6.53, "volume_Å3_per_atom": 13.32, "magnetic_order": "none", "dimensions_of_bonding": 3, "is_polar": false, "nearest_neighbours_Å": {"Mo–C": 2.06, "Ti–C": 2.1, "Mo–Ga": 2.76}, "neighbours": {"Ti1 and Ti2": "3 C at 2.10 to 2.14 Å, 3 Ga at 2.78 to 2.80 Å, 4 Mo at 2.90 to 3.07 Å and 5 Ti at 2.96 to 3.07 Å", "Mo": "3 C (1 at 2.06 and 2 at 2.11 Å), 3 Ga (2 at 2.76 and 1 at 2.78 Å), 1 Mo at 2.86 Å and 8 Ti at 2.90 to 3.07 Å", "Ga1 and Ga2": "2 Mo at 2.76 to 2.78 Å, 4 Ti at 2.78 to 2.80 Å and 6 Ga at 2.87 to 3.14 Å [anticuboctahedron]", "C1": "2 Mo at 2.06 Å and 4 Ti (2 at 2.13 and 2 at 2.14 Å) [CMo₂Ti₄ octahedron]", "C2": "4 Ti (2 at 2.10 and 2 at 2.13 Å) and 2 Mo at 2.11 Å [CTi₄Mo₂ octahedron, angles 85 to 93°]"}, "lowest_mixture_of_other_formulas": [{"formula": "Ti4GaC3", "space_group": "P6_3/mmc", "share_of_atoms": 0.667, "formation_energy_eV_per_atom": -0.942, "structure_is_from": "the Materials Project"}, {"formula": "MoGa2", "space_group": "Cmcm", "share_of_atoms": 0.2, "formation_energy_eV_per_atom": -0.184, "structure_is_from": "Alexandria"}, {"formula": "Mo3Ga", "space_group": "Pm-3n", "share_of_atoms": 0.133, "formation_energy_eV_per_atom": -0.187, "structure_is_from": "the Materials Project"}], "energy_above_that_mixture_meV_per_atom": 5}, "structure": {"cell": {"a": 9.111, "b": 5.277, "c": 13.636, "beta": 102.82}, "sites": [["Ti", "8f", 0.1128, 0.081, 0.09], ["Ti", "8f", 0.2191, 0.0851, 0.41], ["Mo", "8f", 0.058, 0.4149, 0.9166], ["Ga", "4e", 0, 0.8972, 0.25], ["Ga", "8f", 0.1576, 0.4263, 0.2495], ["C", "4c", 0.25, 0.25, 0], ["C", "8f", 0.0848, 0.2457, 0.5]], "relaxed_in": "r²SCAN", "before_relaxation": {"source": "a calculated one from the Open Quantum Materials Database", "space_group": "C2/c", "cell": {"a": 9.145, "b": 5.297, "c": 13.717, "beta": 102.83}, "sites": [["Ti", "8f", 0.1127, 0.0804, 0.0898], ["Ti", "8f", 0.2192, 0.0848, 0.4102], ["Mo", "8f", 0.058, 0.4149, 0.9167], ["Ga", "4e", 0, 0.8999, 0.25], ["Ga", "8f", 0.1591, 0.422, 0.2496], ["C", "4c", 0.25, 0.25, 0], ["C", "8f", 0.0844, 0.2467, 0.5]]}}, "notes_on_the_results": {"notes": ["Through its 3 C, each Ti shares edges with 2 Ti and 1 Mo, and corners with 5 Ti (Ti–C–Ti 91 to 180°) and 4 Mo. Through its 3 C, Mo shares edges with 2 Ti and 1 Mo, and corners with 8 Ti and 1 Mo (Mo–C–Mo 180°). That count leaves out Ga.", "No lower state came from starting with parallel or opposed spins."]}, "run_times": {"relaxation_and_ground_state": ["The learned potential PET-MAD, first guess at the structure, which DFT may not use (24 atoms): 14 s on 4 vCPUs (AMD EPYC).", "r²SCAN single point, 11 runs: from 8 s (24 atoms, 96 k-points, light settings) to 50 s (24 atoms, 96 k-points, spin-polarised, light settings) on 16 vCPUs, summing to 4.1 min.", "r²SCAN relaxation (24 atoms, 128 k-points, 6 steps): 24 s on 16 vCPUs (AMD EPYC).", "r²SCAN single point with band energies (24 atoms, 192 k-points, bands at 215 k-points): 37 s on 16 vCPUs (AMD EPYC).", "Together these used 83 vCPU-minutes."]}}